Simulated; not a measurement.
{"formula": "LaInF6", "space_group": "Fm-3m", "property": "surface energy and band edges", "of": {"face": "(1 0 0)", "termination": "F, with LaInF4 at 2.33 Å beneath it as cut"}, "method": {"name": "r²SCAN on a slab, with HSE06 for the band edges that are marked so", "program": "dft", "known_error": "In our tests on ten faces, ionisation energies were on average 0.4 eV off in HSE06 and 0.8 in r²SCAN, and up to 1.1 and 1.7 too low (MgO), and seven faces' affinities 0.3 and 0.4 eV off on average, and up to 0.9 and 1.2; the surface energy is untested."}, "notes": ["The band edges are the crystal's own, and leave out the face's states in the gap.", "The cut isn't flat, but goes round some atoms.", "The cut breaks 5.1 In–F (2.08 Å) bonds per nm², for the two new faces together.", "The slab is bare and stoichiometric. A learned potential (PET-OMat) chose its cut and starting positions, from which r²SCAN relaxed it, with its middle held. A reconstruction may have been missed.", "The remaining notes are on the crystal's structure and ground state.", "The gap of a halide in r²SCAN is typically 25 to 35% too narrow, by our tests."], "caution": "Some of these results are doubtful; see the notes after them.", "structure": {"cell": {"a": 8.814}, "sites": [["La", "4a", 0, 0, 0], ["In", "4b", 0.5, 0.5, 0.5], ["F", "24e", 0.2644, 0, 0]], "relaxed_in": "r²SCAN", "starting_structure": "a calculated one from the Alexandria database", "slab": {"atoms": 40, "thickness_A": 22.0, "surface_cell": {"a": 6.23, "b": 6.23, "gamma": 90.0}}}, "values": {"surface_energy_J_per_m2": 0.6, "ionisation_energy_eV": 10.82, "electron_affinity_eV": 3.9, "ionisation_energy_hse06_eV": 11.9, "electron_affinity_hse06_eV": 3.75, "gap_at_face_eV": 5.22, "filled_surface_states_above_valence_top_eV": 1.26, "empty_surface_states_below_conduction_bottom_eV": 0.45, "tensile_surface_stress_averaged_over_directions_N_per_m": 0.0, "outer_atoms_move_out_from_slab_middle_A": {"F": -0.05}}, "ground_state": {"method": "r²SCAN", "program": "dft", "energy_above_hull_meV_per_atom": 93, "magnetic_order": "none"}, "notes_on_the_results": {"notes": ["The gap is wider than any in our tests, so the band edges may be off by more than in those.", "Another cut of this face gives 0.56 J/m²."]}, "run_times": {"this_property": ["The learned potential PET-OMat, first guess at the structure, which DFT may not use (8 atoms): 7 s on 4 vCPUs (Intel Xeon).", "The learned potential PET-OMat, screening and relaxations of candidate slabs, 3 runs (at most 128 atoms): from 98 s (1 face) to 11 min (7 faces) on 16 vCPUs, summing to 16 min.", "r²SCAN relaxation in a fixed cell, 9 runs (cell with vacuum): from 8 s (24 atoms, 9 k-points, 6 steps) to 46 s (72 atoms, 4 k-points, 8 steps) on 16 vCPUs, summing to 3.5 min.", "r²SCAN single point, 9 runs: from 7 s (8 atoms, 96 k-points) to 36 s (40 atoms, 16 k-points, cell with vacuum) on 4 vCPUs, summing to 2.8 min.", "r²SCAN single point, 7 runs (cell with vacuum): from 8 s (48 atoms, 4 k-points) to 36 s (48 atoms, 9 k-points) on 16 vCPUs, summing to 2.4 min.", "r²SCAN single point with band energies, 4 runs (cell with vacuum): from 19 s (40 atoms, 16 k-points, bands at 10 k-points) to 1.9 min (72 atoms, 9 k-points, bands at 15 k-points) on 16 vCPUs, summing to 4.0 min.", "r²SCAN single point with band energies, 2 runs (8 atoms, bands at 1 k-point): 4 s (3×3×3 k-mesh) and 4 s (4×4×4 k-mesh) on 4 vCPUs (Intel Xeon).", "HSE06 single point with band energies (8 atoms, 3×3×3 k-mesh, bands at 1 k-point): 7 s on 16 vCPUs (AMD EPYC).", "HSE06 single point, 4 runs (4 k-points, cell with vacuum): from 12 s (24 atoms) to 3.0 min (48 atoms) on 16 vCPUs, summing to 4.7 min.", "Together these used 8.3 vCPU-hours.", "These runs were for 5 cuts of its faces together."]}}